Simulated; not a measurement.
{"formula": "K2PaF6", "space_group": "P4_2/mnm", "property": "relaxed structure and formation energy", "method": {"name": "r²SCAN", "program": "dft", "known_error": "On compounds of Pa to Cm in our tests, with or without rVV10, it missed over 50 measured formation enthalpies by 0.07 to 0.08 eV per atom and 147 volumes by 2.2% on average. Its competing phases and elements may have used any of our builds. Put on one zero, their energies agreed within 0.13 meV per atom in nine of ten, but about one magnetic run in fifty ended in another state."}, "notes": ["A learned potential took the relaxation's first steps, and DFT finished it. No distortion of lower symmetry was looked for, except any that an order of spins or orbitals brings, so the crystal may be unstable against one.", "The values with spin–orbit coupling rest on a further run, with no atom moved and the spins started along c. All the others leave it out. With Pa to Cm we haven't tested the coupling's effect on the formation energy against measurement, and it can differ much between functionals and between programs.", "The hull is built from a list of measured and predicted phases of these elements, in the same method. Most of those were relaxed by a learned potential and then loosely by DFT, which in a few left the potential's cell as it was.", "In our tests the cohesive energies of Th to Cm missed by up to 1 eV per atom.", "A label such as F1 counts that element's sites, in the structure's order.", "The formation energy is relative to bcc K, tetragonal Pa and F₂ molecules.", "Few compounds of Pa have been made, so a missing competing phase is likelier than usual.", "A partly filled 5f shell has several states in r²SCAN, and a calculation can end in one that is up to 0.1 eV per atom above the lowest, with another gap and another ranking of the magnetic orders.", "The moments on protactinium are the spins alone, without the orbital moment, which opposes the spin and is usually as large or larger. The real moments on protactinium, and their order, may be quite different, or they may vanish.", "Protactinium has no stable isotope, so this crystal is radioactive.", "With spin–orbit coupling a gap in r²SCAN is usually too narrow, so it needn't be nearer the real one than the gap without.", "r²SCAN can choose the wrong magnetic order, or give one to a crystal that really has none."], "caution": "Some of these results are doubtful; see the notes after them.", "values": {"formation_energy_eV_per_atom": -3.668, "energy_above_hull_meV_per_atom": 59, "cohesive_energy_eV_per_atom": 5.15, "band_gap_eV": 1.74, "gap_is_direct": true, "least_direct_gap_eV": 1.74, "density_g_per_cm3": 3.68, "volume_Å3_per_atom": 21.24, "magnetic_order": "ferromagnetic", "kind_of_order_is_decided_in_this_method": false, "net_moment_μB_per_formula_unit": 1.0, "formation_energy_with_spin_orbit_eV_per_atom": -3.667, "band_gap_with_spin_orbit_eV": 1.56, "dimensions_of_bonding": 3, "is_polar": false, "nearest_neighbours_Å": {"Pa–F": 2.2, "K–F": 2.59}, "neighbours": {"K": "6 F (2 at 2.59, 2 at 2.66 and 2 at 2.71 Å) [KF₆ octahedron, angles 65 to 104°]", "Pa": "6 F (4 at 2.20 and 2 at 2.21 Å) [PaF₆ octahedron, angles 83 to 97°]", "F1": "1 Pa at 2.21 Å and 2 K at 2.66 Å", "F2": "1 Pa at 2.20 Å and 2 K at 2.59 and 2.71 Å"}, "shortest_distances_of_other_pairs_Å": {"K–K": 3.88, "K–Pa": 3.95}, "lowest_mixture_of_other_formulas": [{"formula": "K7Pa6F31", "space_group": "R3", "share_of_atoms": 0.638, "formation_energy_eV_per_atom": -3.875, "structure_is_by_analogy": true}, {"formula": "K5PaF9", "space_group": "Cmc2_1", "share_of_atoms": 0.362, "formation_energy_eV_per_atom": -3.414, "structure_is_by_analogy": true}], "energy_above_that_mixture_meV_per_atom": 41}, "structure": {"cell": {"a": 5.698, "c": 11.775}, "sites": [["K", "4e", 0, 0, 0.3352], ["Pa", "2a", 0, 0, 0], ["F", "4f", 0.2738, 0.2738, 0], ["F", "8j", 0.3197, 0.3197, 0.3595]], "relaxed_in": "r²SCAN", "before_relaxation": {"source": "a calculated one from the Open Quantum Materials Database", "space_group": "P4_2/mnm", "cell": {"a": 5.498, "c": 11.49}, "sites": [["K", "4e", 0, 0, 0.3328], ["Pa", "2a", 0, 0, 0], ["F", "4f", 0.2819, 0.2819, 0], ["F", "8j", 0.3163, 0.3163, 0.3555]]}}, "notes_on_the_results": {"notes": ["The lowest orders that were compared lie within 1 meV per magnetic atom of each other, so in this method the crystal would order only below about 10 K, if at all, unless other pairs of spins couple more strongly.", "The crystal lies 59 meV per atom above another structure of this formula, one built by analogy with a form of K₂UF₆, in space group Immm. That structure has a formation energy of −3.727 eV per atom and 17.3 Å³ per atom, and is listed with 9 atoms in its primitive cell. On its own mesh of k-points, that structure's gap is 0.9 eV in r²SCAN (a full calculation may find another magnetic order, and a gap that differs by about 1 eV).", "The magnetic order is undecided, since the lowest states are too close to rank with confidence.", "The band gap is direct, at Γ. Both edges of the gap belong to the majority spin. r²SCAN puts the filled 5f levels of protactinium too high and the empty ones too low, so the real gap may be much wider than r²SCAN's, as it was by 1.5 to 2 eV in our tests of three dioxides."]}, "run_times": {"relaxation_and_ground_state": ["The learned potential PET-MAD, first guess at the structure, which DFT may not use (18 atoms): 16 s on 4 vCPUs (AMD EPYC).", "r²SCAN single point, 7 runs: from 11 s (18 atoms, 32 k-points, light settings) to 44 s (36 atoms, 18 k-points, spin-polarised, light settings) on 4 vCPUs (Intel Xeon), summing to 2.8 min.", "r²SCAN single point, 3 runs (spin-polarised): from 15 s to 23 s (both of those: 36 atoms, 16 k-points, light settings) on 16 vCPUs (Intel Xeon), summing to 60 s.", "r²SCAN relaxation (18 atoms, 32 k-points, spin-polarised, 5 steps): 8 s on 16 vCPUs (AMD EPYC).", "r²SCAN single point with band energies, 2 runs (18 atoms, 100 k-points, spin-polarised): 7 s (bands at 4 k-points) and 10 s (bands at 43 k-points) on 16 vCPUs (AMD EPYC).", "r²SCAN single point with band energies (18 atoms, 16 k-points, bands at 14 k-points, spin-polarised): 29 s on 4 vCPUs (Intel Xeon).", "r²SCAN+SOC single point with band energies, 2 runs (18 atoms, 16 k-points): 11 s (bands at 14 k-points) and 38 s (with a search for the band edges over many further k-points) on 16 vCPUs.", "Together these used 50 vCPU-minutes."]}}